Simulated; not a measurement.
{"material": "amorphous SiO₂/largely crystalline HfO₂ with an oxide layer of 75% Th and 25% Sr", "family": "dipole layers between amorphous silica and largely crystalline hafnia", "design": {"dopant": "Sr", "codopant": "Th", "share": 75}, "added_cations_1e14_per_cm2": {"Sr": 1.81, "Th": 5.44}, "method": "Learned potentials made this structure. NEP89 quenched the two films, and PET-MAD relaxed them, and then, with every mass set to 25 u, melted the middle of the stack at 5000 K, held it at 3200 K for 4.5 ps, cooled it to 1400 K in 9 ps and then to 100 K, and relaxed it. r²SCAN at 500 eV (PAW, Γ point, dipole correction) then relaxed it for up to 12 steps, towards 0.12 eV/Å. Atoms tagged 0 stayed where the potentials put them, and those tagged 2 moved as one body. The undoped stacks' and crystalline oxides' values were calculated beforehand in the DFT code, with the same PAW files. A threshold shift is the vacuum step of a blank, which is the same stack with a layer of HfO₂, less this stack's.", "check_against_measurements": "This method missed its check: for six elements, differences between mean shifts were 0.32 V off, where 0.25 was allowed and predicting no change gives 0.44. That supports a large change's direction, and not its size. The other quantities are unchecked. Measured with Sr alone, in other stacks: the most negative of five caps of unknown dose (Kirsch et al., Applied Physics Letters, 2008), whose shifts were 0.25 to 0.6 V in size (Sivasubramani et al., VLSI Symposium 2007). No measured shift was compared for Th.", "limits": "There is no silicon channel, gate metal or fixed charge, and the layer was put at the interface by hand. The potentials have no explicit long-range electrostatics. PET-MAD's energies favour large dipoles more than r²SCAN's do, so it probably exaggerates differences between layers. The slab's free faces can set its gap. The melt's height is fixed by an assumed volume for each oxide, which the added thickness mostly repeats.", "note": "This is one small glass. Its step scatters from glass to glass by 0.6 to 1.2 V, depending on the layer, so only the mean of many is a prediction. A state's shares are as the DFT code divides it among the atoms, and another division would give other shares.", "zero_of_the_shifts": "The blank only adds HfO₂ to HfO₂, which should shift nothing, yet its vacuum step lies 0.26 ± 0.05 V from that of the stack with no layer, for an unknown cause. So the zero of these shifts is unsure by about that much, and those from the blank were mostly more negative than the measured ones.", "threshold_shift_of_all_cells_V": {"mean": -0.555, "standard_error": 0.072, "cells": 128, "mean_from_the_stack_with_no_layer": -0.291}, "r2SCAN": {"vacuum_step_hafnia_less_silica_eV": -0.974, "slab_gap_eV": 4.165, "highest_filled_state_shares": {"O": 0.93, "Si": 0.0, "Hf": 0.04, "Th": 0.01, "Sr": 0.01}, "lowest_empty_state_shares": {"O": 0.4, "Si": 0.0, "Hf": 0.6, "Th": 0.0, "Sr": 0.0}, "threshold_shift_V": -0.716, "largest_force_left_eV_per_angstrom": 0.108, "dopants": {"Sr": {"effective_coordination_number": 5.42, "oxygen_bond_angstrom": 2.545, "share_of_its_oxygens_on_Si": 0.27, "share_of_its_oxygens_on_Hf": 0.73}, "Th": {"effective_coordination_number": 5.8, "oxygen_bond_angstrom": 2.334, "share_of_its_oxygens_on_Si": 0.5, "share_of_its_oxygens_on_Hf": 0.38}}, "Si_O_Si_bridges": 42, "oxygens_on_one_Si": 12, "O_O_bonds": 0}, "structure_from_the_learned_potentials": {"cell_angstrom": [10.5, 10.5, 30.0], "elements": "O O O O O O O O O Si O O Si Si O Si Si Si O O O O O O O Si O O O O O Si O O O O O O O O O O Si Si Si O Si O O O Si O O O Si Si O O Si Si Si O Si O Si Si O O Si O Si Si O Hf O O O O O O O Hf Hf O O O Hf Hf O Hf O O O Hf Hf O Hf O O O Hf O O O O O O Hf O O O O Hf O O Hf O Hf Hf O O O O Hf O Hf O O O O O Hf O Hf Hf O Hf Hf O Hf O Hf O O O Th O O O O O O Th O Sr Th O Sr O O O Th Th O O Th", "tags": "1001000100101011101011011101100011011110001100100000001011101111101100002221211212211121211222111111121212112122211111221221121112222212212221221111111111111111111111", "positions_angstrom": [[0.457, 1.065, 10.194], [7.977, 2.748, 7.049], [0.426, 9.484, 7.631], [5.49, 0.879, 14.543], [2.584, 2.646, 5.921], [4.185, 0.449, 6.382], [9.515, 9.741, 5.444], [1.401, 5.695, 9.93], [2.039, 4.202, 7.947], [7.746, 1.691, 8.244], [4.789, 0.222, 19.896], [6.371, 1.012, 7.787], [1.987, 1.115, 9.682], [0.568, 9.525, 6.004], [3.498, 3.033, 12.928], [5.3, 4.965, 9.836], [1.771, 6.192, 11.421], [9.56, 9.828, 8.419], [6.281, 0.025, 10.578], [1.297, 8.131, 5.507], [8.31, 6.089, 10.421], [4.564, 8.61, 10.746], [8.597, 4.931, 5.807], [0.459, 9.872, 12.279], [7.531, 2.159, 9.797], [9.434, 1.38, 15.353], [0.085, 3.268, 6.419], [10.061, 7.658, 14.445], [5.753, 5.958, 11.072], [8.351, 9.051, 7.663], [9.152, 0.88, 8.249], [5.559, 10.349, 7.04], [2.528, 2.475, 10.42], [0.733, 6.007, 12.641], [2.138, 6.81, 7.683], [2.677, 10.252, 10.21], [9.688, 9.354, 9.949], [2.042, 7.344, 14.555], [10.09, 0.324, 18.81], [9.245, 4.48, 8.391], [2.243, 1.184, 8.073], [7.773, 6.522, 7.758], [7.092, 6.996, 11.08], [3.101, 9.096, 11.27], [9.147, 3.828, 6.883], [1.614, 5.299, 5.624], [3.367, 3.424, 11.389], [8.038, 7.598, 5.422], [1.598, 0.23, 5.671], [6.657, 4.666, 9.018], [1.607, 3.85, 6.429], [4.051, 5.562, 8.941], [10.165, 6.702, 6.787], [6.602, 9.758, 5.9], [7.304, 1.194, 11.09], [1.216, 6.734, 6.348], [2.557, 1.029, 14.705], [6.872, 8.075, 9.888], [5.73, 9.192, 9.801], [2.69, 1.112, 6.504], [0.683, 6.493, 14.238], [3.314, 9.593, 12.758], [10.116, 10.464, 11.081], [2.234, 7.716, 11.267], [6.536, 1.988, 14.047], [8.066, 5.465, 8.939], [4.801, 3.636, 10.635], [8.72, 0.609, 11.592], [8.619, 6.443, 6.385], [5.19, 9.317, 8.272], [2.451, 5.576, 8.695], [8.099, 9.102, 6.051], [5.598, 3.96, 22.761], [4.129, 7.461, 24.148], [2.833, 2.214, 24.524], [9.656, 2.3, 16.734], [5.275, 9.21, 24.574], [8.441, 6.147, 16.398], [1.174, 3.887, 18.9], [8.128, 3.962, 22.571], [5.217, 6.011, 17.317], [6.715, 5.71, 23.052], [1.464, 2.214, 23.049], [1.596, 2.146, 20.958], [9.243, 5.661, 19.905], [5.323, 2.039, 17.386], [1.466, 9.212, 23.046], [0.488, 2.088, 18.27], [0.026, 2.21, 24.575], [2.93, 0.66, 20.46], [9.728, 10.292, 15.506], [2.834, 9.215, 24.521], [2.832, 5.717, 24.522], [4.128, 0.461, 24.151], [8.209, 3.995, 20.456], [3.874, 5.378, 19.87], [2.474, 3.976, 20.384], [3.962, 2.574, 20.038], [2.093, 0.62, 18.645], [5.012, 7.019, 14.477], [8.744, 8.003, 15.949], [2.878, 7.462, 22.564], [9.35, 2.486, 19.798], [5.273, 5.71, 24.574], [1.823, 9.397, 16.709], [8.083, 5.714, 24.528], [6.71, 4.009, 19.007], [5.755, 2.025, 19.3], [0.348, 3.963, 22.762], [7.09, 9.216, 20.933], [0.349, 7.463, 22.761], [0.027, 9.212, 24.574], [9.379, 7.462, 24.154], [7.195, 0.408, 18.898], [9.624, 8.992, 20.358], [5.691, 5.946, 19.22], [1.989, 7.396, 18.566], [0.856, 9.219, 18.48], [4.127, 3.96, 24.152], [8.129, 0.462, 22.569], [7.139, 7.517, 18.884], [8.085, 2.214, 24.529], [8.13, 7.461, 22.57], [8.632, 0.384, 20.28], [1.61, 5.762, 20.988], [6.716, 2.213, 23.054], [2.029, 9.226, 20.634], [4.754, 7.732, 19.952], [10.486, 1.922, 14.242], [2.878, 0.463, 22.565], [5.6, 0.463, 22.762], [9.381, 0.461, 24.152], [0.35, 0.462, 22.758], [1.464, 5.714, 23.048], [2.85, 7.268, 20.376], [5.275, 2.211, 24.578], [6.716, 9.212, 23.051], [5.949, 9.209, 19.121], [5.602, 7.461, 22.761], [9.378, 3.962, 24.155], [8.084, 9.215, 24.527], [8.398, 7.452, 20.48], [2.876, 3.963, 22.567], [0.026, 5.713, 24.576], [6.16, 3.548, 14.366], [3.652, 7.368, 16.366], [9.911, 8.179, 17.6], [0.546, 5.205, 15.19], [3.914, 9.25, 15.195], [2.985, 5.08, 11.706], [6.893, 5.758, 20.971], [7.095, 7.614, 12.53], [3.727, 0.621, 16.582], [6.688, 1.893, 12.407], [7.187, 4.076, 16.537], [1.762, 3.194, 14.766], [7.922, 1.801, 14.883], [0.023, 5.776, 17.768], [1.94, 2.411, 16.799], [7.052, 8.85, 15.388], [4.68, 9.16, 17.593], [4.791, 5.103, 13.539], [1.359, 9.696, 14.328], [3.407, 4.866, 15.104], [7.022, 2.201, 20.946], [5.647, 9.127, 13.773]]}, "structure_after_r2SCAN": {"cell_angstrom": [10.5, 10.5, 30.0], "elements": "O O O O O O O O O Si O O Si Si O Si Si Si O O O O O O O Si O O O O O Si O O O O O O O O O O Si Si Si O Si O O O Si O O O Si Si O O Si Si Si O Si O Si Si O O Si O Si Si O Hf O O O O O O O Hf Hf O O O Hf Hf O Hf O O O Hf Hf O Hf O O O Hf O O O O O O Hf O O O O Hf O O Hf O Hf Hf O O O O Hf O Hf O O O O O Hf O Hf Hf O Hf Hf O Hf O Hf O O O Th O O O O O O Th O Sr Th O Sr O O O Th Th O O Th", "tags": "1001000100101011101011011101100011011110001100100000001011101111101100002221211212211121211222111111121212112122211111221221121112222212212221221111111111111111111111", "positions_angstrom": [[0.501, 1.018, 10.19], [7.977, 2.748, 7.049], [0.426, 9.484, 7.631], [5.745, 0.851, 14.565], [2.584, 2.646, 5.921], [4.185, 0.449, 6.382], [9.515, 9.741, 5.444], [1.41, 5.694, 9.936], [2.039, 4.202, 7.947], [7.746, 1.691, 8.244], [5.111, 0.251, 19.84], [6.371, 1.012, 7.787], [2.028, 1.092, 9.684], [0.568, 9.525, 6.004], [3.578, 2.998, 12.899], [5.306, 4.978, 9.828], [1.839, 6.184, 11.413], [9.56, 9.828, 8.419], [6.356, 0.035, 10.547], [1.297, 8.131, 5.507], [8.339, 6.075, 10.416], [4.655, 8.631, 10.776], [8.597, 4.931, 5.807], [0.532, 9.792, 12.254], [7.564, 2.181, 9.792], [9.633, 1.332, 15.337], [0.085, 3.268, 6.419], [10.188, 7.641, 14.478], [5.773, 5.999, 11.039], [8.351, 9.051, 7.663], [9.152, 0.88, 8.249], [5.559, 10.349, 7.04], [2.567, 2.466, 10.403], [0.838, 6.028, 12.657], [2.138, 6.81, 7.683], [2.755, 10.242, 10.204], [9.705, 9.322, 9.935], [2.171, 7.356, 14.59], [10.356, 0.354, 18.727], [9.245, 4.48, 8.391], [2.243, 1.184, 8.073], [7.773, 6.522, 7.758], [7.139, 7.012, 11.041], [3.174, 9.094, 11.278], [9.147, 3.828, 6.883], [1.614, 5.299, 5.624], [3.418, 3.4, 11.371], [8.038, 7.598, 5.422], [1.598, 0.23, 5.671], [6.657, 4.666, 9.018], [1.607, 3.85, 6.429], [4.051, 5.562, 8.941], [10.165, 6.702, 6.787], [6.602, 9.758, 5.9], [7.388, 1.195, 11.072], [1.216, 6.734, 6.348], [2.789, 1.023, 14.733], [6.922, 8.08, 9.841], [5.784, 9.204, 9.788], [2.69, 1.112, 6.504], [0.826, 6.496, 14.26], [3.378, 9.579, 12.769], [10.177, 10.404, 11.079], [2.353, 7.687, 11.237], [6.736, 1.994, 14.046], [8.066, 5.465, 8.939], [4.853, 3.636, 10.629], [8.788, 0.582, 11.575], [8.619, 6.443, 6.385], [5.19, 9.317, 8.272], [2.451, 5.576, 8.695], [8.099, 9.102, 6.051], [5.977, 3.983, 22.698], [4.507, 7.484, 24.085], [3.211, 2.237, 24.46], [10.003, 2.3, 16.65], [5.654, 9.234, 24.511], [8.661, 6.148, 16.41], [1.485, 3.923, 18.851], [8.506, 3.985, 22.508], [5.495, 6.009, 17.274], [7.093, 5.734, 22.989], [1.842, 2.237, 22.985], [1.931, 2.174, 20.902], [9.576, 5.692, 19.861], [5.64, 2.065, 17.343], [1.844, 9.236, 22.983], [0.811, 2.102, 18.242], [0.405, 2.234, 24.512], [3.257, 0.686, 20.406], [9.794, 10.234, 15.537], [3.212, 9.238, 24.458], [3.21, 5.74, 24.459], [4.507, 0.484, 24.088], [8.547, 4.029, 20.393], [4.193, 5.408, 19.8], [2.802, 4.006, 20.31], [4.284, 2.592, 19.978], [2.371, 0.624, 18.629], [5.133, 6.992, 14.396], [8.904, 8.015, 15.992], [3.257, 7.486, 22.501], [9.692, 2.519, 19.747], [5.652, 5.733, 24.511], [2.0, 9.482, 16.662], [8.461, 5.736, 24.464], [7.033, 4.033, 18.96], [6.078, 2.052, 19.239], [0.727, 3.986, 22.699], [7.42, 9.238, 20.865], [0.728, 7.486, 22.698], [0.405, 9.235, 24.511], [9.758, 7.485, 24.091], [7.503, 0.417, 18.826], [9.957, 9.029, 20.304], [6.008, 5.966, 19.165], [2.296, 7.424, 18.502], [1.098, 9.234, 18.452], [4.506, 3.983, 24.089], [8.507, 0.485, 22.506], [7.448, 7.551, 18.804], [8.463, 2.237, 24.466], [8.508, 7.484, 22.506], [8.928, 0.426, 20.214], [1.951, 5.788, 20.932], [7.094, 2.236, 22.991], [2.357, 9.242, 20.612], [5.088, 7.743, 19.93], [10.74, 1.698, 14.194], [3.256, 0.486, 22.502], [5.979, 0.486, 22.698], [9.759, 0.484, 24.089], [0.728, 0.485, 22.694], [1.842, 5.737, 22.985], [3.175, 7.296, 20.316], [5.653, 2.234, 24.515], [7.095, 9.235, 22.988], [6.244, 9.226, 19.063], [5.981, 7.484, 22.697], [9.757, 3.985, 24.092], [8.462, 9.238, 24.463], [8.726, 7.491, 20.4], [3.254, 3.986, 22.504], [0.404, 5.736, 24.513], [6.307, 3.537, 14.346], [3.88, 7.357, 16.36], [10.155, 8.166, 17.615], [0.715, 5.17, 15.169], [4.133, 9.237, 15.204], [3.032, 5.044, 11.674], [7.236, 5.786, 20.906], [7.205, 7.625, 12.483], [3.991, 0.628, 16.583], [6.805, 1.896, 12.4], [7.392, 4.114, 16.475], [1.928, 3.142, 14.778], [8.161, 1.881, 14.842], [0.299, 5.786, 17.711], [2.282, 2.438, 16.811], [7.178, 8.766, 15.382], [4.91, 9.152, 17.596], [4.927, 5.077, 13.48], [1.483, 9.744, 14.333], [3.564, 4.829, 15.052], [7.384, 2.205, 20.881], [5.797, 9.107, 13.752]]}, "run_times": ["melt and quench of 2 cells with the learned potential PET-MAD, 64 runs (166 atoms): 2,112 to 5,669 s each on 4 vCPUs (AMD EPYC, Intel Xeon).", "r²SCAN relaxation, 128 runs (166 atoms): 172 to 1,540 s each on 16 vCPUs (AMD EPYC, Intel Xeon).", "HSE06 single point, 4 runs (166 atoms): 456 to 964 s each on 16 vCPUs (AMD EPYC, Intel Xeon)."]}